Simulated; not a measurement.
{"material": "amorphous SiO₂/largely crystalline HfO₂ with an oxide layer of 50% Pr and 50% Zr", "family": "dipole layers between amorphous silica and largely crystalline hafnia", "design": {"dopant": "Zr", "codopant": "Pr", "share": 50}, "added_cations_1e14_per_cm2": {"Pr": 3.63, "Zr": 3.63}, "method": "Learned potentials made this structure. NEP89 quenched the two films, and PET-MAD relaxed them, and then, with every mass set to 25 u, melted the middle of the stack at 5000 K, held it at 3200 K for 4.5 ps, cooled it to 1400 K in 9 ps and then to 100 K, and relaxed it. r²SCAN in our DFT code at 500 eV (PAW, Γ point, dipole correction) then relaxed it for up to 12 steps, towards 0.12 eV/Å. Atoms tagged 0 stayed where the potentials put them, and those tagged 2 moved as one body. The undoped stacks' and crystalline oxides' values were calculated beforehand in our DFT code, with the same PAW files. A threshold shift is the vacuum step of a blank, which is the same stack with a layer of HfO₂, less this stack's. The learned potential is poor for open 4f shells, so it melted La in place of Pr, and only the DFT relaxation tells the two apart. There Pr is trivalent, with its 4f electrons held in the core, so their levels are left out of the gap.", "check_against_measurements": "This method missed its check: for six elements, differences between mean shifts were 0.32 V off, where 0.25 was allowed and predicting no change gives 0.44. That supports a large change's direction, and not its size. The other quantities are unchecked. No measured shift was compared for Pr. No measured shift was compared for Zr.", "limits": "There is no silicon channel, gate metal or fixed charge, and the layer was put at the interface by hand. The potentials have no explicit long-range electrostatics. PET-MAD's energies favour large dipoles more than r²SCAN's do, so it probably exaggerates differences between layers. The slab's free faces can set its gap. The melt's height is fixed by an assumed volume for each oxide, which the added thickness mostly repeats.", "note": "This is one small glass. Its step scatters from glass to glass by 0.6 to 1.2 V, depending on the layer, so only the mean of many is a prediction. A state's shares are as our DFT code divides it among the atoms, and another division would give other shares.", "caution": "Some of these results are doubtful; see the notes after them.", "zero_of_the_shifts": "The blank only adds HfO₂ to HfO₂, which should shift nothing, yet its vacuum step lies 0.26 ± 0.05 V from that of the stack with no layer, for an unknown cause. So the zero of these shifts is unsure by about that much, and those from the blank were mostly more negative than the measured ones.", "threshold_shift_of_all_cells_V": {"mean": -0.477, "standard_error": 0.066, "cells": 127, "mean_from_the_stack_with_no_layer": -0.214}, "r2SCAN": {"vacuum_step_hafnia_less_silica_eV": -0.225, "slab_gap_eV": 4.116, "highest_filled_state_shares": {"O": 0.95, "Si": 0.0, "Hf": 0.05, "Zr": 0.0, "Pr": 0.0}, "lowest_empty_state_shares": {"O": 0.41, "Si": 0.01, "Hf": 0.3, "Zr": 0.15, "Pr": 0.13}, "threshold_shift_V": -1.415, "largest_force_left_eV_per_angstrom": 0.11, "dopants": {"Pr": {"effective_coordination_number": 4.91, "oxygen_bond_angstrom": 2.407, "share_of_its_oxygens_on_Si": 0.59, "share_of_its_oxygens_on_Hf": 0.41}, "Zr": {"effective_coordination_number": 5.28, "oxygen_bond_angstrom": 2.089, "share_of_its_oxygens_on_Si": 0.43, "share_of_its_oxygens_on_Hf": 0.57}}, "Si_O_Si_bridges": 41, "oxygens_on_one_Si": 14, "O_O_bonds": 0}, "HSE06_on_that_structure": {"vacuum_step_hafnia_less_silica_eV": -0.282, "slab_gap_eV": 5.167}, "structure_from_the_learned_potentials": {"cell_angstrom": [10.5, 10.5, 29.0], "elements": "O O Si O Si O Si O O O O Si O Si O O Si O O O O O O Si O O O O Si O O O Si Si Si O O Si O O Si O Si O O Si Si O O Si O Si Si O Si Si O O O O O O O O O O O Si O O Si Si O O Hf Hf O O O Hf Hf O O O O Hf Hf O Hf O Hf Hf O O O O O O O Hf Hf O O O O O O O O O Hf Hf O O O Hf Hf O O Hf O Hf O O O O Hf O Hf Hf O Hf Hf O O O O O Hf O Hf O O O O Zr O O O O O Zr Pr Pr Zr Pr Zr Pr O O O O O O O O", "tags": "0000110011101101010100000011000010000101101100111010111101000110010010101112212211121221222121112122111121111221121212222122211122211222121212211111111111111111111111", "positions_angstrom": [[2.664, 7.051, 7.277], [5.564, 3.476, 7.749], [6.219, 0.589, 6.778], [2.446, 10.055, 8.689], [4.451, 4.05, 11.593], [7.619, 9.69, 9.802], [6.163, 3.412, 6.248], [1.375, 8.033, 5.244], [2.328, 7.853, 18.253], [6.644, 7.199, 10.088], [1.266, 4.866, 16.826], [8.824, 4.387, 7.066], [5.26, 5.487, 11.332], [9.31, 4.074, 12.688], [7.292, 1.156, 7.891], [0.195, 7.538, 12.362], [5.41, 6.345, 5.755], [4.038, 7.103, 9.618], [6.736, 7.254, 5.445], [0.025, 10.153, 9.875], [0.376, 8.959, 7.496], [8.032, 5.595, 7.746], [9.531, 3.603, 8.306], [0.558, 3.048, 8.328], [3.46, 4.846, 8.327], [6.916, 9.828, 6.044], [5.118, 3.146, 12.694], [6.394, 1.377, 10.493], [0.179, 8.973, 5.897], [4.008, 6.889, 5.06], [3.392, 2.081, 8.349], [5.607, 4.732, 5.431], [1.301, 4.267, 11.051], [7.649, 8.38, 6.236], [3.836, 6.4, 8.204], [9.908, 4.815, 5.926], [5.872, 1.86, 5.782], [10.39, 7.944, 13.94], [5.21, 6.528, 7.353], [1.256, 8.002, 9.864], [9.862, 0.623, 10.992], [7.77, 8.082, 7.846], [5.149, 7.038, 10.793], [9.189, 7.47, 10.101], [9.162, 8.438, 5.598], [3.307, 0.58, 7.726], [7.856, 8.143, 9.438], [6.336, 6.33, 13.918], [8.958, 0.052, 12.239], [0.934, 4.253, 5.82], [0.702, 5.676, 10.536], [4.21, 3.451, 8.612], [7.496, 0.801, 9.497], [8.581, 4.723, 11.423], [1.028, 9.316, 8.945], [1.906, 10.088, 15.07], [0.987, 2.714, 5.198], [4.764, 3.43, 10.109], [1.383, 4.032, 7.349], [1.86, 5.415, 5.187], [4.829, 0.07, 7.474], [1.16, 3.205, 9.825], [8.888, 1.521, 9.999], [2.594, 0.757, 6.271], [7.766, 3.491, 6.267], [7.169, 9.504, 17.081], [0.278, 0.039, 5.391], [2.464, 6.873, 5.657], [1.851, 0.979, 14.282], [0.528, 1.597, 7.58], [0.173, 7.198, 10.761], [1.073, 1.298, 6.05], [2.352, 10.367, 19.676], [7.992, 6.844, 16.62], [8.438, 5.128, 19.853], [2.411, 8.755, 23.519], [0.941, 8.758, 22.125], [3.456, 6.49, 14.929], [8.912, 8.766, 21.918], [2.413, 1.753, 23.518], [8.867, 8.99, 19.868], [7.068, 8.425, 19.332], [9.65, 7.052, 20.077], [1.266, 0.006, 23.939], [6.753, 5.77, 19.068], [2.412, 5.251, 23.516], [10.329, 3.504, 22.403], [7.565, 3.4, 20.116], [7.666, 5.256, 23.503], [3.71, 7.004, 23.889], [5.075, 7.005, 22.413], [3.71, 1.64, 19.701], [3.709, 0.004, 23.894], [8.36, 0.642, 15.018], [4.552, 6.147, 17.702], [4.749, 8.847, 18.096], [8.912, 1.755, 21.921], [8.701, 2.624, 13.025], [0.944, 5.254, 22.12], [5.073, 0.005, 22.415], [4.164, 5.258, 19.565], [4.57, 7.061, 20.326], [9.991, 9.172, 18.181], [2.045, 2.16, 18.668], [3.658, 8.759, 21.933], [9.586, 4.932, 18.228], [7.575, 1.562, 17.92], [4.644, 3.427, 20.209], [4.825, 1.333, 18.17], [6.188, 8.756, 22.119], [5.076, 3.504, 22.412], [7.782, 5.649, 15.039], [10.216, 3.47, 20.278], [6.19, 1.753, 22.126], [7.612, 0.217, 20.078], [10.331, 7.005, 22.401], [3.575, 8.77, 19.751], [8.963, 7.008, 23.871], [6.52, 0.003, 23.937], [7.665, 8.756, 23.504], [8.916, 5.257, 21.918], [6.395, 7.315, 17.853], [1.265, 3.505, 23.939], [8.961, 0.008, 23.881], [3.662, 1.752, 21.932], [10.16, 0.182, 20.242], [8.636, 2.249, 16.324], [2.264, 4.963, 19.346], [7.667, 1.754, 23.509], [10.327, 0.008, 22.406], [3.71, 3.501, 23.888], [6.268, 0.03, 18.564], [8.702, 1.888, 19.745], [6.19, 5.256, 22.118], [6.52, 3.509, 23.934], [1.268, 7.002, 23.934], [10.05, 2.005, 17.998], [8.96, 3.507, 23.874], [0.852, 3.799, 18.565], [3.662, 5.251, 21.932], [3.6, 7.646, 16.684], [0.944, 1.756, 22.124], [6.522, 7.007, 23.932], [4.861, 10.388, 20.28], [9.377, 5.101, 13.953], [10.325, 1.142, 13.726], [0.595, 6.978, 15.04], [10.309, 2.557, 15.199], [0.506, 1.378, 11.828], [1.491, 10.262, 16.623], [3.162, 9.063, 15.051], [0.83, 0.306, 18.417], [0.075, 6.976, 17.581], [1.528, 4.838, 14.73], [4.862, 7.682, 13.974], [6.72, 1.291, 12.746], [7.455, 9.23, 15.197], [7.298, 4.626, 9.71], [5.568, 7.907, 15.891], [0.495, 9.464, 14.256], [8.8, 7.981, 14.256], [0.454, 3.938, 12.408], [4.744, 8.004, 11.963], [2.829, 4.364, 11.645], [7.579, 3.82, 15.755], [6.058, 9.626, 13.877]]}, "structure_after_r2SCAN": {"cell_angstrom": [10.5, 10.5, 29.0], "elements": "O O Si O Si O Si O O O O Si O Si O O Si O O O O O O Si O O O O Si O O O Si Si Si O O Si O O Si O Si O O Si Si O O Si O Si Si O Si Si O O O O O O O O O O O Si O O Si Si O O Hf Hf O O O Hf Hf O O O O Hf Hf O Hf O Hf Hf O O O O O O O Hf Hf O O O O O O O O O Hf Hf O O O Hf Hf O O Hf O Hf O O O O Hf O Hf Hf O Hf Hf O O O O O Hf O Hf O O O O Zr O O O O O Zr Pr Pr Zr Pr Zr Pr O O O O O O O O", "tags": "0000110011101101010100000011000010000101101100111010111101000110010010101112212211121221222121112122111121111221121212222122211122211222121212211111111111111111111111", "positions_angstrom": [[2.664, 7.051, 7.277], [5.564, 3.476, 7.749], [6.219, 0.589, 6.778], [2.446, 10.055, 8.689], [4.461, 4.103, 11.589], [7.587, 9.716, 9.795], [6.163, 3.412, 6.248], [1.375, 8.033, 5.244], [2.191, 8.184, 18.149], [6.671, 7.199, 10.064], [1.201, 5.195, 16.72], [8.824, 4.387, 7.066], [5.272, 5.536, 11.323], [9.31, 4.239, 12.62], [7.292, 1.156, 7.891], [0.275, 7.673, 12.326], [5.41, 6.345, 5.755], [4.053, 7.109, 9.604], [6.736, 7.254, 5.445], [0.053, 10.093, 9.918], [0.376, 8.959, 7.496], [8.032, 5.595, 7.746], [9.531, 3.603, 8.306], [0.558, 3.048, 8.328], [3.46, 4.846, 8.327], [6.916, 9.828, 6.044], [5.137, 3.207, 12.681], [6.504, 1.535, 10.46], [0.179, 8.973, 5.897], [4.008, 6.889, 5.06], [3.392, 2.081, 8.349], [5.607, 4.732, 5.431], [1.31, 4.287, 11.057], [7.649, 8.38, 6.236], [3.836, 6.4, 8.204], [9.908, 4.815, 5.926], [5.872, 1.86, 5.782], [10.366, 8.192, 13.846], [5.21, 6.528, 7.353], [1.304, 7.964, 9.804], [9.892, 0.66, 10.946], [7.77, 8.082, 7.846], [5.176, 7.083, 10.768], [9.219, 7.532, 10.096], [9.162, 8.438, 5.598], [3.307, 0.58, 7.726], [7.871, 8.171, 9.439], [6.323, 6.583, 13.848], [8.939, 0.199, 12.19], [0.934, 4.253, 5.82], [0.723, 5.709, 10.581], [4.21, 3.451, 8.612], [7.544, 0.832, 9.485], [8.649, 4.838, 11.303], [1.042, 9.3, 8.941], [1.863, 10.355, 14.948], [0.987, 2.714, 5.198], [4.772, 3.48, 10.103], [1.383, 4.032, 7.349], [1.86, 5.415, 5.187], [4.829, 0.07, 7.474], [1.177, 3.246, 9.813], [8.986, 1.503, 9.863], [2.594, 0.757, 6.271], [7.766, 3.491, 6.267], [6.974, 9.901, 16.932], [0.278, 0.039, 5.391], [2.464, 6.873, 5.657], [1.814, 1.243, 14.167], [0.528, 1.597, 7.58], [0.2, 7.24, 10.745], [1.073, 1.298, 6.05], [2.19, 10.756, 19.506], [7.888, 7.363, 16.428], [8.331, 5.493, 19.689], [2.237, 9.171, 23.35], [0.767, 9.174, 21.956], [3.357, 6.744, 14.766], [8.738, 9.182, 21.749], [2.239, 2.169, 23.349], [8.708, 9.387, 19.694], [6.907, 8.825, 19.182], [9.532, 7.46, 19.9], [1.092, 0.422, 23.77], [6.694, 6.16, 18.876], [2.238, 5.667, 23.347], [10.155, 3.92, 22.234], [7.401, 3.792, 19.933], [7.492, 5.672, 23.334], [3.536, 7.42, 23.719], [4.901, 7.421, 22.244], [3.542, 2.036, 19.529], [3.535, 0.42, 23.724], [8.306, 0.869, 14.906], [4.373, 6.489, 17.606], [4.574, 9.216, 17.928], [8.738, 2.171, 21.752], [8.659, 2.81, 12.961], [0.77, 5.67, 21.951], [4.899, 0.421, 22.246], [3.881, 5.664, 19.465], [4.436, 7.466, 20.153], [9.829, 9.561, 17.995], [1.886, 2.534, 18.496], [3.484, 9.175, 21.763], [9.454, 5.316, 18.035], [7.421, 1.934, 17.747], [4.433, 3.842, 20.026], [4.646, 1.731, 17.994], [6.013, 9.172, 21.95], [4.902, 3.92, 22.243], [7.833, 6.019, 14.912], [10.029, 3.876, 20.106], [6.016, 2.169, 21.957], [7.443, 0.606, 19.921], [10.157, 7.421, 22.232], [3.42, 9.168, 19.603], [8.788, 7.424, 23.702], [6.345, 0.419, 23.768], [7.49, 9.172, 23.335], [8.741, 5.673, 21.748], [6.243, 7.678, 17.737], [1.091, 3.921, 23.77], [8.787, 0.424, 23.712], [3.488, 2.168, 21.763], [10.005, 0.581, 20.061], [8.551, 2.543, 16.166], [1.982, 5.402, 19.258], [7.493, 2.17, 23.339], [10.153, 0.424, 22.236], [3.536, 3.917, 23.719], [6.094, 0.43, 18.404], [8.525, 2.274, 19.582], [6.016, 5.672, 21.949], [6.346, 3.925, 23.764], [1.094, 7.418, 23.765], [9.899, 2.363, 17.836], [8.786, 3.923, 23.705], [0.694, 4.156, 18.396], [3.487, 5.667, 21.763], [3.455, 7.964, 16.57], [0.769, 2.172, 21.954], [6.347, 7.423, 23.763], [4.695, 10.793, 20.108], [9.401, 5.35, 13.806], [10.288, 1.38, 13.645], [0.522, 7.301, 15.035], [10.262, 2.801, 15.1], [0.523, 1.463, 11.737], [1.436, 10.514, 16.497], [3.115, 9.334, 14.887], [0.683, 0.672, 18.25], [0.009, 7.337, 17.536], [1.445, 5.186, 14.597], [4.806, 7.908, 13.882], [6.716, 1.392, 12.745], [7.431, 9.404, 15.146], [7.226, 4.642, 9.695], [5.432, 8.16, 15.796], [0.456, 9.716, 14.13], [8.77, 8.169, 14.073], [0.463, 3.977, 12.422], [4.767, 8.13, 11.858], [2.841, 4.401, 11.642], [7.616, 4.204, 15.633], [6.072, 9.79, 13.78]]}, "notes_on_the_results": {"known_limit": "Where our DFT code holds a lanthanide's 4f shell in the core, it uses pslibrary's PAW files with an added f projector. That projector was set by agreement with VASP, so a repeat in VASP isn't wholly independent. "}, "run_times": ["melt and quench of 2 cells with the learned potential PET-MAD, 64 runs (166 atoms): 2,256 to 5,454 s each on 4 vCPUs (AMD EPYC, Intel Xeon).", "r²SCAN relaxation in our DFT code, 128 runs (166 atoms): 138 to 1,035 s each on 16 vCPUs (AMD EPYC, Intel Xeon).", "HSE06 single point in our DFT code, 4 runs (166 atoms): 427 to 1,024 s each on 16 vCPUs (AMD EPYC, Intel Xeon)."]}